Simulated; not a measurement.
{"formula": "UBi", "space_group": "Pm-3m", "property": "relaxed structure and formation energy", "method": {"name": "r²SCAN+rVV10", "program": "dft", "known_error": "On compounds of Pa to Cm in our tests, with or without rVV10, it missed over 50 measured formation enthalpies by 0.07 to 0.08 eV per atom and 147 volumes by 2.2% on average. Its competing phases and elements may have used any of our builds. Put on one zero, their energies agreed within 0.13 meV per atom in nine of ten, but about one magnetic run in fifty ended in another state."}, "notes": ["A learned potential took the relaxation's first steps, and DFT finished it. No distortion of lower symmetry was looked for, except any that an order of spins or orbitals brings, so the crystal may be unstable against one.", "The values with spin–orbit coupling rest on a further run, with no atom moved and the spins started along c. All the others leave it out. With Pa to Cm we haven't tested the coupling's effect on the formation energy against measurement, and it can differ much between functionals and between programs.", "In our tests the cohesive energies of Th to Cm missed by up to 1 eV per atom.", "Without spin–orbit coupling, which lowers free atoms of Tl, Pb, Bi and Po, the cohesive energy is too high.", "The states at the Fermi level are averaged over about 0.1 eV.", "The formation energy is relative to α-U and rhombohedral Bi.", "The relaxed crystal is itself among the listed phases, one from the Materials Project.", "A partly filled 5f shell has several states in r²SCAN, and a calculation can end in one that is up to 0.1 eV per atom above the lowest, with another gap and another ranking of the magnetic orders. In our tests, r²SCAN's volumes for metals with moments on uranium ran from 4% too small to 7% too large.", "The moments on uranium are the spins alone, without the orbital moment, which opposes the spin and is usually as large or larger. The real moments on uranium, and their order, may be quite different, and in many such metals they vanish.", "Uranium has no stable isotope, so this crystal is radioactive.", "DFT can miss strong correlation in the 5f bands of uranium, so the real states at the Fermi level may be quite different.", "r²SCAN+rVV10 can give a metal moments that are too large, or that the real one lacks, and can choose the wrong order."], "structure": {"cell": {"a": 3.826}, "sites": [["U", "1a", 0, 0, 0], ["Bi", "1b", 0.5, 0.5, 0.5]], "relaxed_in": "r²SCAN+rVV10", "before_relaxation": {"source": "a calculated one from the Open Quantum Materials Database", "space_group": "Pm-3m", "cell": {"a": 3.818}, "sites": [["U", "1a", 0, 0, 0], ["Bi", "1b", 0.5, 0.5, 0.5]]}}, "values": {"formation_energy_eV_per_atom": -0.252, "energy_above_hull_meV_per_atom": 109, "cohesive_energy_eV_per_atom": 4.53, "band_gap_eV": 0.0, "states_at_fermi_level_per_eV_per_atom": 0.4, "unenhanced_sommerfeld_coefficient_mJ_per_K2_per_mol_of_atoms": 0.93, "density_g_per_cm3": 13.25, "volume_Å3_per_atom": 28.01, "magnetic_order": "ferromagnetic", "kind_of_order_is_decided_in_this_method": true, "net_moment_μB_per_formula_unit": 3.07, "formation_energy_with_spin_orbit_eV_per_atom": -0.247, "band_gap_with_spin_orbit_eV": 0.0, "states_at_fermi_level_with_spin_orbit_per_eV_per_atom": 0.42, "dimensions_of_bonding": 3, "is_polar": false, "nearest_neighbours_Å": {"U–Bi": 3.31}, "neighbours": {"U": "8 Bi at 3.31 Å and 6 U at 3.83 Å", "Bi": "8 U at 3.31 Å [cube]"}, "shortest_distances_of_other_pairs_Å": {"Bi–Bi": 3.83}, "lowest_mixture_of_other_formulas": [{"formula": "U3Bi4", "space_group": "I-43d", "share_of_atoms": 0.875, "formation_energy_eV_per_atom": -0.304, "structure_is_from": "the Materials Project"}, {"formula": "U", "share_of_atoms": 0.125}], "energy_above_that_mixture_meV_per_atom": 14}, "measured": ["Measured on UBi (sodium chloride structure, Fm-3m): density 11.52 g/cm³.", "Measured on UBi (tetragonal): density 13.6 g/cm³.", "Measured on UBi (Fm-3m): formation enthalpy -73.6 kJ/mol (298 K).", "Measured on UBi (Fm-3m): formation enthalpy -73.6 kJ/mol, or -0.381 eV/atom (298 K).", "Measured on UBi (Fm-3m): formation enthalpy -17.6 kcal/mol, or -0.382 eV/atom (298 K).", "Measured on UBi (Fm-3m): volume 32.22 Å³/atom (diffraction)."], "notes_on_the_results": {"notes": ["The hull is built from a list of measured and predicted phases of these elements, in the same method. Most of those were relaxed by a learned potential and then loosely by DFT, which in a few left the potential's cell as it was. Where a further search of such a phase's structure and magnetic order ended lower and lowers the hull, that result counts.", "The crystal lies 109 meV per atom above another structure of this formula, in space group R-3m. That structure has a formation energy of −0.361 eV per atom and 33.1 Å³ per atom, and is listed with 2 atoms in its primitive cell. On its own mesh of k-points, that structure's gap is zero in r²SCAN+rVV10 (a full calculation may find another magnetic order, and a gap that differs by about 1 eV)."]}, "run_times": {"relaxation_and_ground_state": ["r²SCAN+rVV10 single point, 4 runs (2 atoms, spin-polarised): from 4 s (256 k-points) to 9 s (12×12×12 k-mesh, light settings) on 4 vCPUs (AMD EPYC), summing to 26 s.", "r²SCAN+rVV10 single point, 2 runs (8 atoms, spin-polarised): 9 s (432 k-points, light settings) and 13 s (392 k-points) on 16 vCPUs (AMD EPYC).", "r²SCAN+rVV10 relaxation (2 atoms, 13×13×13 k-mesh, spin-polarised, 4 steps): 34 s on 4 vCPUs (AMD EPYC).", "r²SCAN+rVV10 relaxation, 4 runs (spin-polarised): from 15 s (2 atoms, 3,456 k-points, 2 steps) to 1.8 min (8 atoms, 196 k-points, 6 steps) on 16 vCPUs (AMD EPYC), summing to 3.1 min.", "r²SCAN+rVV10 single point, 4 runs (light settings): from 3 s (2 atoms, 1,372 k-points) to 43 s (4 atoms, 686 k-points, spin-polarised) on 4 vCPUs (AMD EPYC), summing to 1.7 min.", "r²SCAN+rVV10 single point with band energies (2 atoms, 3,456 k-points, bands at 140 k-points, spin-polarised): 25 s on 4 vCPUs (AMD EPYC).", "r²SCAN+rVV10 single point with density of states (2 atoms, 2,916 k-points, spin-polarised): 14 s on 4 vCPUs (AMD EPYC).", "r²SCAN+rVV10+SOC single point with density of states (2 atoms, 2,916 k-points): 13 s on 16 vCPUs (AMD EPYC).", "Together these used 73 vCPU-minutes."]}}